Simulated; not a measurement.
{"formula": "HfCo", "space_group": "Pm-3m", "property": "relaxed structure and ground state", "method": {"name": "r²SCANh", "program": "dft", "in_general": "The crystal is relaxed with density functional theory in a plane-wave PAW code, using r²SCANh, a hybrid of r²SCAN with a tenth of exact exchange, with spin. DFT starts from a learned potential's guess (PET-MAD or PET-OMat) where that lies near the starting structure, and from the starting structure too where the guess goes far. A few collinear magnetic orders are tried wherever a moment survives, and the relaxation keeps the starting symmetry unless such an order lowers it. All this is at 0 K, for perfectly ordered crystals, without zero-point energy, spin–orbit coupling, a Hubbard U or long-range dispersion forces. Here r²SCAN relaxes each crystal first and searches its magnetic orders. r²SCANh then relaxes it again on a coarser k-mesh, and its energy is corrected to the usual mesh by the change that r²SCAN shows between the two. That leaves an error of about 2 meV per atom in an insulator, and up to 20 in a metal. Where both functionals give a crystal no moments and a gap of over 0.15 eV, and r²SCAN shows that the coarser mesh displaces its structure, that is corrected in the same way.", "caveats": ["In a magnetic alloy or element, r²SCANh has several states of the d orbitals, and one of lower symmetry may lie below this one. In our tests in HSE06 one did in four of eight such metals, by 0.04 to 0.21 eV per atom. Opposed spins can themselves lower the symmetry and reach such a state, so the difference between the two orders may be off by as much.", "The hcp Co that was compared keeps the crystal's symmetry. In our tests in HSE06, a state of its d orbitals with lower symmetry lay up to 0.11 eV per atom below that, though still above fcc Co."]}, "notes": ["In a magnetic alloy or element, r²SCANh has several states of the d orbitals, and one of lower symmetry may lie below this one. In our tests in HSE06 one did in four of eight such metals, by 0.04 to 0.21 eV per atom. Opposed spins can themselves lower the symmetry and reach such a state, so the difference between the two orders may be off by as much.", "r²SCANh began from r²SCAN's result, and ran on a coarser k-mesh. Its energy is corrected to the usual mesh by the change that r²SCAN shows between the two, which in a metal leaves it uncertain by 5 to 20 meV per atom.", "The hcp Co that was compared keeps the crystal's symmetry. In our tests in HSE06, a state of its d orbitals with lower symmetry lay up to 0.11 eV per atom below that, though still above fcc Co."], "values": {"volume_Å3_per_atom": 16.2, "density_g_per_cm3": 12.17, "formation_energy_eV_per_atom": -0.471, "band_gap_eV": 0.0, "magnetic_order": "ferromagnetic", "net_spin_moment_μB_per_formula_unit": 0.97, "largest_atomic_spin_moment_μB": 1.65}, "structure": {"cell": {"a": 3.188}, "sites": [["Hf", "1a", 0, 0, 0], ["Co", "1b", 0.5, 0.5, 0.5]], "relaxed_in": "r²SCANh", "starting_structure": "a measured one from the Crystallography Open Database", "before_relaxation": {"space_group": "Pm-3m", "cell": {"a": 3.164}, "sites": [["Hf", "1a", 0, 0, 0], ["Co", "1b", 0.5, 0.5, 0.5]]}}, "measured": ["Measured at an unlisted temperature: a = 3.164 Å (Journal of the Less-Common Metals 64, 277, 1979; COD 1525530). The relaxed volume is 2.3% larger."], "notes_on_the_results": {"notes": ["Relaxed HfCo: space group Pm-3m, 2 atoms in the primitive cell, 16.20 Å³ per atom, 12.17 g/cm³", "Neighbours: Hf has 8 Co at 2.76 Å and 6 Hf at 3.19 Å. Co has 8 Hf at 2.76 Å and 6 Co at 3.19 Å.", "Formation energy: −0.471 eV per atom, from hcp Hf (space group P6_3/mmc) and ferromagnetic fcc Co (space group Fm-3m; r²SCANh puts this form 136 meV per atom lower than hcp Co).", "Magnetism: ferromagnetic, with a net moment of 0.97 μB per formula unit (μ₀M = 0.351 T). The moments within atomic spheres, whose radii are about 0.4 of each atom's shortest bond and so grow with it, are Hf −0.27, Co 1.65 μB. The opposed moments on Hf are too small to count in the order's name, and over 0.5 μB they would make it ferrimagnetic. r²SCAN searched the magnetic orders from seven collinear starts, and its best with opposed spins was then relaxed in r²SCANh too. In r²SCANh that lies 54 meV per Co above parallel spins, give or take 40 on these k-meshes. In r²SCAN itself, the best order with opposed spins lies 34 meV per Co above parallel spins.", "r²SCAN had relaxed the crystal to 15.91 Å³ per atom.", "Band gap (r²SCANh): none, so it is a metal."]}, "run_times": {"this_calculation": ["r²SCAN single point, 14 runs: from 3 s (2 atoms, 250 k-points, spin-polarised) to 92 s (8 atoms, 432 k-points, spin-polarised) on 4 vCPUs, summing to 6.7 min.", "r²SCAN relaxation, 2 runs (2 atoms, spin-polarised): 28 s (6,912 k-points, 4 steps) and 33 s (2,916 k-points, 5 steps) on 4 vCPUs (AMD EPYC).", "r²SCAN relaxation, 2 runs (spin-polarised, 7 steps): 61 s (8 atoms, 288 k-points) and 99 s (4 atoms, 3,150 k-points) on 16 vCPUs (AMD EPYC).", "r²SCANh single point, 4 runs (2 atoms, 12×12×12 k-mesh, spin-polarised): 85 s to 4.8 min each on 16 vCPUs (AMD EPYC), summing to 9.6 min.", "r²SCANh single point, 2 runs (8 atoms, 432 k-points, spin-polarised): 3.8 to 6.8 min each on 32 vCPUs (Intel Xeon).", "r²SCANh relaxation (2 atoms, 12×12×12 k-mesh, spin-polarised, 4 steps): 6.9 min on 16 vCPUs (Intel Xeon).", "r²SCANh relaxation (8 atoms, 432 k-points, spin-polarised, 7 steps): 23 min on 32 vCPUs (AMD EPYC).", "Together these used 23 vCPU-hours."]}}